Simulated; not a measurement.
{"formula": "C6H11N9O10", "space_group": "P2_1", "property": "refractive index and optical absorption", "method": {"name": "r²SCAN+rVV10 by independent particles, moved to HSE06's gap, without excitons, local fields, phonons or spin–orbit coupling", "program": "dft", "known_error": "In our tests on three crystals of molecules or rare-gas atoms the refractive index was 6 to 9% too high, partly because their relaxed cells are denser than the measured ones."}, "notes": ["The onsets rest on HSE06's gap, which is too narrow in such crystals, and leave out excitons, which lower a real edge and so take back much of that error, or reverse it. In our two tests, that gap lay 0.3 and 0.4 eV above the measured edge of absorption.", "The remaining notes are on the crystal's structure and ground state.", "In a crystal of molecules, the gap in r²SCAN+rVV10 was typically 35 to 45% narrower than by G₀W₀ in our tests."], "values": {"refractive_index_at_long_wavelengths": 1.71, "electronic_permittivity": 2.94, "refractive_index_at_589_nm": 1.76, "refractive_index_at_589_nm_by_polarisation": {"nearly perpendicular to the bc plane": 1.72, "along b": 1.74, "at 3° from c": 1.82}, "birefringence_at_long_wavelengths": 0.057, "birefringence_at_589_nm": 0.095, "abbe_number": 19, "onset_of_direct_absorption_at_1_per_μm_eV": 3.6, "onset_above_band_gap_eV": 0.05, "onset_of_direct_absorption_at_10_per_μm_eV": 3.6, "direct_absorption_at_589_nm_per_μm": 0, "efficiency_of_an_ideal_solar_cell_0.5_μm_thick_by_direct_absorption_percent": 0.9}, "structure": {"cell": {"a": 10.729, "b": 5.416, "c": 12.194, "beta": 108.73}, "sites": [["C", "2a", 0.0747, 0, 0.2201], ["C", "2a", 0.1686, 0.5442, 0.9041], ["C", "2a", 0.2531, 0.6556, 0.7428], ["C", "2a", 0.3272, 0.893, 0.8961], ["C", "2a", 0.3641, 0.9082, 0.624], ["C", "2a", 0.388, 0.464, 0.2951], ["H", "2a", 0.0353, 0.8312, 0.2439], ["H", "2a", 0.1191, 0.1138, 0.2965], ["H", "2a", 0.149, 0.9557, 0.1798], ["H", "2a", 0.1568, 0.4932, 0.5409], ["H", "2a", 0.1676, 0.3535, 0.8762], ["H", "2a", 0.2066, 0.5561, 0.9978], ["H", "2a", 0.2949, 0.821, 0.5491], ["H", "2a", 0.3175, 0.4776, 0.342], ["H", "2a", 0.3428, 0.3709, 0.2126], ["H", "2a", 0.3602, 0.1077, 0.6135], ["H", "2a", 0.4204, 0.6469, 0.2802], ["O", "2a", 0.0458, -0.0039, 0.6941], ["O", "2a", 0.0615, 0.991, 0.5211], ["O", "2a", 0.1018, 0.9731, 0.9619], ["O", "2a", 0.1071, 0.4192, 0.1309], ["O", "2a", 0.1327, 0.4926, 0.4528], ["O", "2a", 0.1933, 0.4952, 0.6751], ["O", "2a", 0.369, 0.8291, 0.0888], ["O", "2a", 0.3728, 0.0298, 0.3802], ["O", "2a", 0.4046, 0.1945, 0.0308], ["O", "2a", 0.4152, 0.4658, 0.564], ["N", "2a", -0.0003, 0.4937, 0.4106], ["N", "2a", 0.0077, 0.8513, 0.8997], ["N", "2a", 0.0344, 0.631, 0.8614], ["N", "2a", 0.2572, 0.6818, 0.8569], ["N", "2a", 0.3265, 0.8512, 0.7257], ["N", "2a", 0.3693, 0.9787, 0.014], ["N", "2a", 0.3707, 0.9976, 0.8202], ["N", "2a", 0.4862, 0.0962, 0.3945], ["N", "2a", 0.4958, 0.8299, 0.6363]], "relaxed_in": "r²SCAN+rVV10", "starting_structure": "a measured one from the Crystallography Open Database"}, "ground_state": {"method": "r²SCAN+rVV10", "program": "dft", "energy_above_hull_meV_per_atom": 580, "magnetic_order": "none"}, "notes_on_the_results": {"notes": ["Every transition is moved up by 1.00 eV, which makes the least direct gap 3.60 eV, as in HSE06. The band gap in HSE06 is 3.54 eV, and without phonons nothing is absorbed between the two.", "The transition across r²SCAN+rVV10's least direct gap, at Γ, is weak: its Kane energy 2|p|²/m is 0.39 eV, as a mean over polarisations. The first transition at that point whose mean Kane energy is 1 eV or more lies 2.04 eV higher. But absorption is strong just above that gap, so the transition across the least direct gap doesn't describe the edge.", "The polarisations' onsets lie close together: their spread, from where one reaches 1 per μm to where all do, is 0.07 eV.", "Up to 11 eV, the mean ε₂, smoothed by 0.1 eV, has 6 peaks, of which the lowest in energy and the most prominent are 1.9 at 3.7 eV, 3.8 at 5.7 eV, 4.8 at 6.7 eV and 1.5 at 9.5 eV.", "The remaining notes are on the crystal's structure and ground state.", "Its volume ends 6% smaller than in the measured structure from which it began. The calculation leaves out thermal and zero-point expansion."]}, "run_times": {"this_property": ["HSE06 single point with band energies (72 atoms, 18 k-points, bands at 7 k-points): 93 s on 32 vCPUs (Intel Xeon).", "r²SCAN+rVV10 single point with independent-particle optics (72 atoms, 32 k-points, 16-point k-mesh for the optics, 307 bands, k·p interpolation between the k-points): 87 s on 16 vCPUs (Intel Xeon).", "r²SCAN+rVV10 single point with independent-particle optics (72 atoms, 32 k-points, 1 k-point for the optics, 99 empty bands): 71 s on 16 vCPUs (Intel Xeon).", "Together these used 92 vCPU-minutes."]}}